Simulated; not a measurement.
{"material": "I4₁/amd Sn(110) on P3₁21 IrGe₄(0001)", "family": "joints between two conductors", "design": {"substrate": "IrGe4", "film": "Sn", "fit": 1}, "method": "One abrupt interface between two stoichiometric slabs in vacuum, at 0 K, with the film strained to the substrate. Indices are on the axes of each space group's standard setting. Each crystal was relaxed beforehand in r²SCAN+rVV10 in VASP. The learned potential PET-MAD ranked its faces and endings, and with D3 chose the arrangement, and but for magnetic metals and some other magnets set the film's thinning and inner displacements and each slab's far face, which DFT holds as they are. r²SCAN+rVV10 in our DFT code (PAW, 480 eV, dipole correction) relaxed up to 6 Å on each side of the interface, and the same atoms of each slab alone, for up to three pairs of endings. The values are those of the pair with the highest work of separation less the cost of its two cuts, which is the potential's less what the bare slabs gain in DFT.", "check_against_measurements": {"summary": "The works were compared with published values for 30 pairs. The 6 pairs of solid elements, whose values rest on estimated surface energies, were 0.27 J/m² off (root mean square), but the 24 of a metal on a carbide, nitride or boride, mostly measured as liquid drops and then raised by 28% (the median by which the solid metals' calculated surface energies exceed their liquids' measured surface tensions), were 1.3 J/m² too high on average, and their differences hardly beat predicting none (1.15 against 1.26 J/m²). The work functions of 41 faces, nearly all of elements, were 0.31 eV off, and 0.11 eV too low on average. Works between other compounds, and the distance, are unchecked. About a fifth of the library was added after this comparison: most of its magnets, ordered alloys and semimetals, every crystal of over 24 atoms, and those with Pr, Nd or a noble gas.", "properties": {"work of separation": {"bar": "missed, with an error in a change of 1.18 J/m², against a bar of 0.45 and 1.44 for predicting no change", "least_change_taken_as_resolved": "1.45 J/m²"}, "contact potential": {"bar": "missed, with an error in a change of 0.41 eV, against a bar of 0.30 and 0.82 for predicting no change", "least_change_taken_as_resolved": "0.45 eV"}}}, "warnings": ["Nothing tests how far the two crystals would react in time, or whether this interface could be grown. Other faces, endings or oxygen contents can give very different values."], "caution": "Some of these results are doubtful; see the notes after them.", "substrate": {"formula": "IrGe4", "space_group": "P3_121", "lattice_lengths_A": [6.206, 6.206, 7.779], "face": "(0001)", "cells_in_the_ending": 1, "outer_planes_before_relaxing": "Ge, Ir at 0.4 Å, Ge at 0.8 Å, Ge₂ at 1.7 Å", "on_the_relaxed_bare_face": "each element's outermost atom lies at a depth of 0.0 Å for Ge and 0.6 Å for Ir", "bare_work_function_eV": 4.66}, "film": {"formula": "Sn", "space_group": "I4_1/amd", "lattice_lengths_A": [5.836, 5.836, 3.185], "face": "(110)", "cells_in_the_ending": 1, "outer_planes_before_relaxing": "Sn, Sn at 2.1 Å", "note": "The lattice lengths are the unstrained crystal's, and the bare levels the strained film's.", "bare_work_function_eV": 4.55}, "fit": "5 cells of Sn(110) on 2 of IrGe₄(0001), with [1-13] along [11-20], in 66.7 Å² and 80 atoms; the film is strained by +4.5% and −2.9% in the plane and −0.2% along its normal", "values": {"work_of_separation_J_per_m2": 1.98, "shortest_distance_across_A": 2.67, "contact_potential_eV": -0.11}, "standard_errors": {}, "definitions": {"work_of_separation_J_per_m2": "The energy to part the interface into two relaxed slabs, with the film still strained.", "shortest_distance_across_A": "The shortest distance between an atom of the substrate and one of the film.", "contact_potential_eV": "The film's work function less the substrate's, on the bare faces that join."}, "search": ["the learned potential PET-MAD, with D3's dispersion, relaxed 48 placings of 3 pairs of endings, and has a work of separation of 1.85 J/m² for this one", "IrGe₄ ends, before relaxing and in one cell of its face, in Ge, Ir at 0.4 Å, Ge at 0.8 Å, Ge₂ at 1.7 Å", "Sn ends, before relaxing and in one cell of its face, in Sn, Sn at 2.1 Å"], "other_endings": ["in the same DFT with IrGe₄ ending in Ge, Ge at 0.9 Å, Ir at 1.3 Å, Ge at 1.7 Å (the cut goes through a plane of Ge₂, and leaves it partly filled, with Ge), which ranks 0.31 J/m² behind: contact potential −0.04 eV and work of separation 1.59 J/m², with a bare work function of 4.59 eV for IrGe₄ and Sn–Ge nearest across (its joined cell's furthest atom, of Sn, moved 1.12 Å; less sure, for a slab that may have changed form)", "in the same DFT with IrGe₄ ending in Ge₂, Ge at 0.9 Å, Ir at 1.3 Å, Ge at 1.7 Å, which ranks 0.64 J/m² behind: contact potential −0.21 eV and work of separation 1.30 J/m², with a bare work function of 4.76 eV for IrGe₄ and Sn–Ge nearest across (its joined cell's furthest atom, of Ge, moved 1.87 Å; less sure, for a rearranged joined cell, a rearranged bare slab, the start of a reaction or of mixing and a slab that may have changed form)"], "bonding": "shortest distance across 2.67 Å (Sn–Ir, the film's atom first); contacts within 1.17 times their covalent radii and 0.7 Å of both atoms' shortest: Sn–Ir 6.0 per nm² at 2.67–2.71 Å, Sn–Ge 9.0 per nm² at 2.68–3.00 Å", "structure": {"cell_A": [[6.206, 0.0, 0.0], [0.0, 10.749, 0.0], [0.0, 0.0, 38.4]], "symbols": "Ge Ge Ge Ir Ge Ge Ge Ge Ir Ge Ge Ge Ge Ir Ge Ge Ge Ge Ir Ge Ge Ge Ge Ir Ge Ge Ge Ge Ir Ge Ge Ge Ge Ir Ge Ge Ge Ge Ir Ge Ge Ge Ge Ir Ge Ge Ge Ge Ir Ge Sn Sn Sn Sn Sn Sn Sn Sn Sn Sn Sn Sn Sn Sn Sn Sn Sn Sn Sn Sn Sn Sn Sn Sn Sn Sn Sn Sn Sn Sn", "substrate_atoms": 50, "positions_from_the_learned_potential_A": [[2.95, 5.51, 7.12], [0.24, 5.1, 7.18], [6.11, 2.64, 8.07], [2.08, 3.76, 8.73], [2.29, 1.3, 8.98], [6.0, 0.45, 9.86], [4.31, 3.33, 9.81], [0.88, 3.96, 10.81], [5.07, 5.4, 11.21], [4.07, 1.41, 11.52], [2.87, 4.97, 12.48], [1.19, 2.07, 12.48], [5.41, 4.2, 13.39], [5.22, 1.7, 13.78], [2.98, 2.8, 14.14], [3.57, 5.39, 15.11], [0.73, 5.38, 15.06], [6.08, 2.55, 15.99], [2.12, 3.7, 16.33], [2.36, 1.21, 16.76], [5.96, 0.44, 17.76], [4.28, 3.28, 17.63], [0.91, 4.04, 18.5], [5.09, 5.35, 18.85], [4.11, 1.31, 19.4], [6.05, 0.14, 7.12], [3.35, 10.47, 7.18], [3.0, 8.02, 8.07], [5.19, 9.14, 8.73], [5.39, 6.68, 8.98], [2.9, 5.83, 9.86], [1.21, 8.71, 9.81], [3.98, 9.33, 10.81], [1.96, 0.03, 11.21], [0.97, 6.79, 11.52], [5.97, 10.34, 12.48], [4.3, 7.44, 12.48], [2.31, 9.57, 13.39], [2.12, 7.08, 13.78], [6.07, 8.18, 14.17], [0.48, 0.01, 15.1], [3.83, 0.0, 15.06], [2.96, 7.89, 16.04], [5.21, 9.07, 16.37], [5.42, 6.57, 16.72], [2.89, 5.74, 17.83], [1.16, 8.7, 17.69], [3.91, 9.4, 18.52], [1.94, 0.06, 18.87], [0.96, 6.69, 19.24], [0.59, 2.75, 31.28], [1.2, 0.59, 29.32], [5.55, 1.68, 27.16], [2.08, 1.56, 25.09], [0.26, 2.86, 22.94], [0.16, 9.99, 20.74], [3.08, 4.9, 31.28], [3.68, 2.74, 29.32], [1.83, 3.83, 27.16], [4.47, 3.68, 25.16], [2.6, 4.78, 23.12], [1.63, 2.26, 20.41], [1.83, 9.2, 31.28], [2.44, 7.04, 29.32], [0.59, 8.13, 27.16], [3.17, 7.91, 25.18], [1.92, 9.71, 23.2], [1.94, 7.19, 21.67], [5.56, 7.05, 31.28], [6.17, 4.89, 29.32], [4.31, 5.98, 27.16], [0.71, 5.79, 25.24], [5.48, 7.44, 23.29], [4.37, 3.82, 20.92], [4.32, 0.6, 31.28], [4.93, 9.19, 29.32], [3.07, 10.28, 27.16], [5.73, 10.05, 25.08], [4.46, 0.59, 22.68], [4.54, 7.47, 20.39]], "relaxed_positions_A": [[2.95, 5.51, 7.12], [0.24, 5.1, 7.18], [6.11, 2.64, 8.07], [2.08, 3.76, 8.73], [2.29, 1.3, 8.98], [6.0, 0.45, 9.86], [4.31, 3.33, 9.81], [0.88, 3.96, 10.81], [5.07, 5.4, 11.21], [4.07, 1.41, 11.52], [2.87, 4.97, 12.48], [1.19, 2.07, 12.48], [5.41, 4.2, 13.39], [5.22, 1.7, 13.78], [2.97, 2.79, 14.15], [3.54, 5.39, 15.12], [0.71, 5.38, 15.06], [6.06, 2.55, 16.01], [2.1, 3.68, 16.33], [2.32, 1.2, 16.74], [5.93, 0.43, 17.76], [4.26, 3.31, 17.62], [0.87, 4.03, 18.53], [5.04, 5.36, 18.85], [4.06, 1.33, 19.38], [6.05, 0.14, 7.12], [3.35, 10.47, 7.18], [3.0, 8.02, 8.07], [5.19, 9.14, 8.73], [5.39, 6.68, 8.98], [2.9, 5.83, 9.86], [1.21, 8.71, 9.81], [3.98, 9.33, 10.81], [1.96, 0.03, 11.21], [0.97, 6.79, 11.52], [5.97, 10.34, 12.48], [4.3, 7.44, 12.48], [2.31, 9.57, 13.39], [2.12, 7.08, 13.78], [6.07, 8.16, 14.16], [0.45, 0.01, 15.11], [3.82, 0.0, 15.06], [2.94, 7.91, 16.03], [5.19, 9.06, 16.36], [5.38, 6.56, 16.72], [2.83, 5.73, 17.82], [1.14, 8.69, 17.67], [3.89, 9.42, 18.5], [1.91, 0.05, 18.88], [0.89, 6.71, 19.26], [0.73, 2.66, 31.36], [1.34, 0.51, 29.4], [5.69, 1.59, 27.24], [1.92, 1.48, 25.25], [0.31, 2.89, 22.99], [0.31, 9.81, 20.78], [3.22, 4.81, 31.36], [3.82, 2.66, 29.4], [1.97, 3.74, 27.24], [4.46, 3.5, 25.28], [2.8, 4.86, 23.2], [1.57, 2.25, 20.41], [1.97, 9.11, 31.36], [2.58, 6.96, 29.4], [0.73, 8.04, 27.24], [3.33, 7.9, 25.22], [2.13, 9.84, 23.27], [1.79, 7.22, 21.75], [5.7, 6.96, 31.36], [6.31, 4.81, 29.4], [4.45, 5.89, 27.24], [0.84, 5.71, 25.36], [5.27, 6.75, 23.24], [4.35, 3.81, 20.91], [4.46, 0.51, 31.36], [5.07, 9.11, 29.4], [3.21, 10.19, 27.24], [5.72, 9.91, 25.17], [4.74, 0.48, 22.63], [4.43, 7.52, 20.36]], "largest_force_eV_per_A": 0.041}, "notes_on_the_results": {"warnings": ["The joined cell has rearranged, moving an atom of Sn in Sn by 2.4 Å, and another search could end elsewhere.", "In the joined cell, through much of the slab of Sn, some distances between neighbours have changed by about 0.4 Å beyond any strain, so it may no longer have the structure that is named."]}, "run_times": ["structure search with the learned potential PET-MAD and D3 (80 atoms): 185 s on 16 vCPUs (AMD EPYC).", "r²SCAN+rVV10 relaxation of a slab in our DFT code, 7 runs (30 to 80 atoms): 85 to 600 s each on 16 vCPUs (Intel Xeon).", "r²SCAN+rVV10 single point of a slab in our DFT code, 7 runs (30 to 80 atoms): 43 to 471 s each on 16 vCPUs (Intel Xeon)."]}